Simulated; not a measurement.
{"formula": "Cs3Sc2PuTe6", "space_group": "C2/m", "property": "Bader charges", "method": {"name": "r²SCAN+rVV10, with Bader's analysis of the density", "program": "our DFT code", "known_error": "In our tests on over 100 crystals, our DFT code's and VASP's mean charges of an element differed by 0.01 e in the median, and by about 0.3 e at most, in perchlorates, where our DFT code's match a calculation with all the electrons."}, "notes": ["A Bader charge is not an oxidation state: in a salt it's usually smaller, and in an alloy it also counts how the atoms share the space.", "Our own script averages the atoms' charges, and gives any maximum of the density on a bond between two like atoms of a non-metal or metalloid to those atoms.", "The values leave out spin–orbit coupling.", "The remaining notes are on the crystal's structure and ground state.", "A partly filled 5f shell has several states in r²SCAN, and a calculation can end in one that is up to 0.1 eV per atom above the lowest, with another gap and another ranking of the magnetic orders.", "With moments on an open 5f shell, the gap in r²SCAN+rVV10 was typically one to two thirds of HSE06's in our tests, both without spin–orbit coupling, which may narrow them.", "r²SCAN+rVV10 can choose the wrong magnetic order, or give one to a crystal that really has none."], "caution": "The crystal's structure or ground state is in some doubt; see the notes after the results.", "values": {"mean_charges_e": {"Cs": 0.75, "Sc": 1.73, "Pu": 1.61, "Te": -1.22}, "mean_basin_volumes_Å3": {"Cs": 39.3, "Sc": 12.3, "Pu": 23.4, "Te": 46.9}}, "structure": {"cell": {"a": 7.655, "b": 13.283, "c": 9.158, "beta": 106.22}, "sites": [["Cs", "2a", 0, 0, 0], ["Cs", "4g", 0, 0.339, 0], ["Sc", "4h", 0, 0.1673, 0.5], ["Pu", "2d", 0, 0.5, 0.5], ["Te", "4i", 0.2113, 0, 0.6834], ["Te", "8j", 0.237, 0.325, 0.6861]], "relaxed_in": "r²SCAN+rVV10", "starting_structure": "a calculated one from the Alexandria database"}, "ground_state": {"method": "r²SCAN+rVV10", "program": "our DFT code", "energy_above_hull_meV_per_atom": 9, "magnetic_order": "antiferromagnetic"}, "notes_on_the_results": {"notes": ["The remaining notes are on the crystal's structure and ground state.", "The ground state's moments on plutonium are the spins alone, without the orbital moments that spin–orbit coupling brings. The real moments on plutonium, and their order, may be quite different, or they may vanish.", "In its magnetic order, a distortion strains the crystal by up to 0.2%, which is averaged out in the structure that is given.", "The ground state's band edges weren't searched for again with spin–orbit coupling, so its gap with that may be too wide."]}, "run_times": {"this_property": ["Our DFT code, r²SCAN+rVV10 single point with Bader charges (24 atoms, 60 k-points, spin-polarised): 6.2 min on 16 vCPUs (Intel Xeon)."]}}